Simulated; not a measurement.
{"material": "amorphous SiO₂/largely crystalline HfO₂ with an oxide layer of Mg, at 10.9×10¹⁴ cations/cm²", "family": "thinner and thicker dipole layers between amorphous silica and largely crystalline hafnia", "design": {"dopant": "Mg", "codopant": null, "share": 50, "cations": 12}, "added_cations_1e14_per_cm2": {"Mg": 10.88}, "method": "Learned potentials made this structure. NEP89 quenched the two films, and PET-MAD relaxed them, and then, with every mass set to 25 u, melted the middle of the stack at 5000 K, held it at 3200 K for 4.5 ps, cooled it to 1400 K in 9 ps and then to 100 K, and relaxed it. r²SCAN at 500 eV (PAW, Γ point, dipole correction) then relaxed it for up to 12 steps, towards 0.12 eV/Å. Atoms tagged 0 stayed where the potentials put them, and those tagged 2 moved as one body. The undoped stacks' and crystalline oxides' values were calculated beforehand in the DFT code, with the same PAW files. A threshold shift is the vacuum step of a blank, which is the same stack with a layer of HfO₂, less this stack's. The blank's layer has as many cations as this one. What HSE06 adds to the blank is taken from a blank with eight. No cell was tested for whether bonds still join the silica to the hafnia.", "check_against_measurements": "At this dose the method failed its check. With La, Al and Y, mean shifts from the blank were 0.37 V off, where predicting no shift gives 0.29, though the three came out in the measured order. From the stack with no layer, which wasn't the check's zero, they were 0.20 V off. The measured values were interpolated or scaled from other doses, and the other elements and quantities are unchecked at this one. Measured with Mg alone, in other stacks: −0.2 V (Ritzenthaler et al., ICICDT 2015) and −0.5 V (Sato et al., VLSI Symposium 2008), both at unknown doses.", "limits": "There is no silicon channel, gate metal or fixed charge, and the layer was put at the interface by hand. The potentials have no explicit long-range electrostatics. PET-MAD's energies favour large dipoles more than r²SCAN's do, so it probably exaggerates differences between layers. The slab's free faces can set its gap. The melt's height is fixed by an assumed volume for each oxide, which the added thickness mostly repeats.", "note": "This is one small glass. Its step scatters from glass to glass by 0.6 to 1.2 V, depending on the layer, so only the mean of many is a prediction. A state's shares are as the DFT code divides it among the atoms, and another division would give other shares.", "zero_of_the_shifts": "The blank only adds HfO₂ to HfO₂, which should shift nothing, yet its vacuum step lies 0.41 ± 0.05 V from that of the stack with no layer, for an unknown cause. So the zero of these shifts is unsure by about that much, and those from the blank were mostly more negative than the measured ones.", "threshold_shift_of_all_cells_V": {"mean": -0.498, "standard_error": 0.091, "cells": 128, "mean_from_the_stack_with_no_layer": -0.088}, "r2SCAN": {"vacuum_step_hafnia_less_silica_eV": -0.69, "slab_gap_eV": 4.18, "highest_filled_state_shares": {"O": 0.92, "Si": 0.01, "Hf": 0.01, "Mg": 0.06}, "lowest_empty_state_shares": {"O": 0.53, "Si": 0.04, "Hf": 0.32, "Mg": 0.12}, "threshold_shift_V": -1.355, "largest_force_left_eV_per_angstrom": 0.047, "dopants": {"Mg": {"effective_coordination_number": 4.16, "oxygen_bond_angstrom": 2.025, "share_of_its_oxygens_on_Si": 0.49, "share_of_its_oxygens_on_Hf": 0.66}}, "Si_O_Si_bridges": 40, "oxygens_on_one_Si": 15, "O_O_bonds": 0}, "structure_from_the_learned_potentials": {"cell_angstrom": [10.5, 10.5, 29.0], "elements": "O O O O Si O O Si O O O Si O O Si O O Si O O O O O O O O O O Si O Si O Si O O Si O Si O O O O Si O Si O O Si O O Si Si Si O O Si O O O O O Si Si O Si Si O Si Si Si O O O O O O O O O O Hf Hf Hf Hf Hf O Hf O O Hf Hf O O O O O O O O Hf O O O Hf Hf O Hf O O Hf Hf O Hf O O Hf O O O O O O Hf O O Hf Hf Hf O O Hf Hf Hf O Hf O O O O O O O O O O O O Mg O O Mg Mg Mg O Mg O O O Mg Mg Mg O Mg O Mg O Mg Mg", "tags": "010000101011000010001100101101100111011101101010101010001111111000110110212121212221211122121222221122121221111222212111122112112111222211111221111111111111111111111111", "positions_angstrom": [[1.927, 1.31, 7.838], [9.278, 6.025, 17.203], [3.949, 4.829, 6.067], [0.362, 1.265, 5.717], [1.901, 1.433, 6.205], [4.692, 8.739, 5.583], [7.878, 6.173, 12.455], [2.369, 4.428, 6.197], [1.911, 1.022, 13.523], [0.579, 6.617, 7.641], [0.424, 5.267, 9.767], [8.107, 5.475, 11.041], [9.398, 4.539, 7.418], [5.057, 4.369, 8.267], [8.849, 8.543, 6.262], [2.846, 0.21, 5.691], [0.366, 9.341, 12.396], [0.757, 1.27, 8.954], [10.086, 7.746, 5.541], [2.122, 8.178, 6.062], [9.992, 4.148, 15.333], [0.689, 6.442, 12.251], [7.41, 8.107, 5.63], [7.438, 3.297, 8.643], [5.341, 2.663, 10.188], [5.612, 6.641, 6.876], [4.775, 8.031, 9.891], [2.679, 6.478, 10.467], [5.364, 5.053, 6.836], [1.204, 3.045, 12.116], [3.766, 3.82, 14.648], [6.166, 9.104, 7.701], [8.04, 3.655, 7.166], [3.597, 3.201, 13.18], [9.512, 1.543, 11.945], [9.111, 8.044, 9.448], [9.86, 1.13, 8.15], [1.077, 9.273, 10.969], [3.466, 1.384, 11.402], [0.361, 2.594, 9.817], [2.357, 2.89, 5.643], [8.569, 9.288, 10.204], [4.474, 7.08, 14.115], [6.804, 4.389, 6.355], [2.533, 2.14, 12.532], [1.598, 4.3, 7.652], [2.649, 8.896, 11.265], [5.981, 8.136, 6.393], [6.164, 0.789, 11.856], [1.528, 5.65, 5.442], [5.007, 1.211, 10.818], [9.491, 1.085, 6.563], [6.101, 3.812, 9.405], [8.904, 10.156, 6.111], [3.611, 9.394, 7.889], [0.962, 7.053, 6.123], [4.364, 5.429, 14.575], [0.382, 7.946, 10.07], [8.651, 6.543, 9.915], [1.014, 0.04, 9.985], [6.707, 4.892, 10.458], [10.086, 5.739, 15.837], [3.683, 7.635, 11.039], [8.875, 8.168, 7.836], [4.966, 9.235, 8.78], [0.256, 5.11, 8.156], [4.396, 7.233, 12.461], [10.268, 2.839, 11.326], [3.306, 9.262, 6.289], [1.064, 6.408, 10.727], [5.07, 0.117, 9.612], [8.444, 2.309, 6.342], [2.53, 6.68, 23.496], [5.12, 8.004, 19.053], [2.526, 1.431, 23.499], [4.548, 0.174, 14.56], [6.028, 9.12, 23.555], [0.872, 9.304, 15.145], [4.275, 1.47, 21.545], [8.394, 8.857, 16.084], [9.529, 5.309, 22.024], [4.278, 2.723, 23.129], [0.78, 7.972, 23.126], [0.75, 4.186, 19.464], [7.777, 7.973, 23.126], [3.092, 6.782, 17.646], [9.892, 10.199, 16.569], [9.86, 2.683, 19.523], [7.778, 1.473, 21.544], [0.779, 2.722, 23.127], [0.896, 1.022, 19.39], [2.529, 9.121, 23.558], [9.884, 1.358, 15.2], [0.78, 4.194, 21.738], [0.774, 1.472, 21.543], [2.529, 3.872, 23.556], [9.527, 6.677, 23.497], [7.776, 6.722, 21.542], [2.166, 2.653, 19.629], [4.354, 9.887, 18.82], [6.027, 6.679, 23.496], [9.529, 3.868, 23.55], [2.586, 10.412, 19.852], [2.531, 0.059, 22.03], [2.007, 8.161, 16.629], [6.028, 1.43, 23.499], [6.028, 5.309, 22.025], [7.504, 3.974, 14.698], [0.784, 1.05, 17.414], [6.814, 8.11, 16.92], [4.352, 2.776, 19.481], [7.778, 9.446, 21.739], [6.028, 0.059, 22.029], [9.529, 9.117, 23.55], [6.029, 3.871, 23.553], [7.691, 5.327, 18.537], [4.276, 6.72, 21.54], [6.441, 6.055, 17.088], [6.101, 5.499, 19.86], [9.408, 6.588, 14.563], [5.824, 9.829, 17.157], [4.278, 4.194, 21.739], [4.278, 7.971, 23.126], [8.476, 0.962, 17.478], [3.211, 7.941, 14.694], [7.779, 2.723, 23.127], [8.08, 1.71, 19.325], [5.173, 1.043, 16.164], [4.278, 9.444, 21.74], [4.153, 4.353, 18.288], [8.327, 2.59, 15.864], [4.209, 6.174, 19.256], [9.53, 0.059, 22.027], [0.782, 9.445, 21.74], [2.529, 5.308, 22.026], [7.778, 4.195, 21.738], [6.117, 10.323, 19.926], [9.549, 5.487, 19.752], [9.536, 0.175, 19.906], [7.881, 7.655, 18.637], [0.371, 8.694, 17.744], [9.529, 1.427, 23.499], [0.777, 6.72, 21.542], [3.217, 9.606, 17.136], [7.962, 9.616, 13.245], [0.93, 4.154, 17.584], [4.372, 1.387, 18.079], [2.757, 9.945, 14.338], [4.918, 3.124, 15.562], [5.948, 7.516, 14.724], [7.806, 7.753, 13.747], [10.42, 0.49, 13.452], [0.868, 2.733, 16.144], [6.311, 2.664, 19.622], [9.833, 7.305, 18.66], [1.099, 6.36, 15.87], [7.865, 3.542, 17.627], [2.418, 3.742, 15.473], [6.072, 4.808, 15.65], [0.449, 7.717, 13.743], [6.897, 8.402, 20.094], [6.913, 1.286, 15.276], [8.867, 4.862, 13.611], [9.192, 4.169, 11.5], [6.385, 0.164, 13.688], [2.421, 5.422, 19.964], [8.098, 0.051, 11.542], [2.5, 5.048, 16.935]]}, "structure_after_r2SCAN": {"cell_angstrom": [10.5, 10.5, 29.0], "elements": "O O O O Si O O Si O O O Si O O Si O O Si O O O O O O O O O O Si O Si O Si O O Si O Si O O O O Si O Si O O Si O O Si Si Si O O Si O O O O O Si Si O Si Si O Si Si Si O O O O O O O O O O Hf Hf Hf Hf Hf O Hf O O Hf Hf O O O O O O O O Hf O O O Hf Hf O Hf O O Hf Hf O Hf O O Hf O O O O O O Hf O O Hf Hf Hf O O Hf Hf Hf O Hf O O O O O O O O O O O O Mg O O Mg Mg Mg O Mg O O O Mg Mg Mg O Mg O Mg O Mg Mg", "tags": "010000101011000010001100101101100111011101101010101010001111111000110110212121212221211122121222221122121221111222212111122112112111222211111221111111111111111111111111", "positions_angstrom": [[1.927, 1.31, 7.838], [9.218, 6.263, 17.04], [3.949, 4.829, 6.067], [0.362, 1.265, 5.717], [1.901, 1.433, 6.205], [4.692, 8.739, 5.583], [7.84, 6.298, 12.336], [2.369, 4.428, 6.197], [1.838, 1.206, 13.452], [0.579, 6.617, 7.641], [0.414, 5.265, 9.759], [8.062, 5.52, 10.97], [9.398, 4.539, 7.418], [5.057, 4.369, 8.267], [8.849, 8.543, 6.262], [2.846, 0.21, 5.691], [0.433, 9.356, 12.352], [0.757, 1.27, 8.954], [10.086, 7.746, 5.541], [2.122, 8.178, 6.062], [9.909, 4.346, 15.173], [0.71, 6.453, 12.221], [7.41, 8.107, 5.63], [7.438, 3.297, 8.643], [5.312, 2.668, 10.145], [5.612, 6.641, 6.876], [4.808, 7.987, 9.82], [2.678, 6.464, 10.398], [5.364, 5.053, 6.836], [1.167, 3.187, 12.011], [3.69, 4.036, 14.441], [6.166, 9.104, 7.701], [8.04, 3.655, 7.166], [3.563, 3.381, 12.984], [9.499, 1.602, 11.825], [9.114, 8.046, 9.438], [9.86, 1.13, 8.15], [1.084, 9.265, 10.91], [3.411, 1.434, 11.344], [0.365, 2.63, 9.753], [2.357, 2.89, 5.643], [8.584, 9.285, 10.205], [4.401, 7.28, 13.992], [6.804, 4.389, 6.355], [2.486, 2.274, 12.428], [1.598, 4.3, 7.652], [2.664, 8.907, 11.102], [5.981, 8.136, 6.393], [6.145, 0.826, 11.788], [1.528, 5.65, 5.442], [4.958, 1.234, 10.787], [9.491, 1.085, 6.563], [6.093, 3.814, 9.395], [8.904, 10.156, 6.111], [3.611, 9.394, 7.889], [0.962, 7.053, 6.123], [4.291, 5.64, 14.454], [0.371, 7.936, 10.039], [8.632, 6.535, 9.82], [0.99, 0.044, 9.959], [6.658, 4.918, 10.432], [10.03, 5.933, 15.695], [3.678, 7.636, 10.934], [8.875, 8.168, 7.836], [4.966, 9.235, 8.78], [0.256, 5.11, 8.156], [4.4, 7.312, 12.349], [10.238, 2.915, 11.244], [3.306, 9.262, 6.289], [1.071, 6.403, 10.699], [5.031, 0.112, 9.608], [8.444, 2.309, 6.342], [2.429, 7.019, 23.232], [5.051, 8.289, 18.748], [2.425, 1.77, 23.235], [4.496, 0.333, 14.334], [5.927, 9.459, 23.29], [0.758, 9.535, 15.0], [4.174, 1.809, 21.28], [8.274, 9.088, 15.942], [9.428, 5.648, 21.76], [4.177, 3.062, 22.865], [0.678, 8.311, 22.862], [0.67, 4.48, 19.207], [7.676, 8.312, 22.862], [3.025, 7.066, 17.392], [9.77, 10.425, 16.388], [9.788, 2.98, 19.247], [7.676, 1.812, 21.28], [0.677, 3.061, 22.863], [0.794, 1.314, 19.143], [2.428, 9.46, 23.294], [9.758, 1.534, 14.993], [0.679, 4.533, 21.474], [0.673, 1.81, 21.278], [2.428, 4.211, 23.292], [9.426, 7.016, 23.232], [7.674, 7.061, 21.278], [2.068, 2.953, 19.354], [4.262, 10.181, 18.575], [5.925, 7.018, 23.232], [9.427, 4.207, 23.286], [2.495, 10.714, 19.592], [2.43, 0.398, 21.766], [1.89, 8.441, 16.465], [5.927, 1.769, 23.235], [5.927, 5.648, 21.761], [7.403, 4.164, 14.541], [0.682, 1.332, 17.18], [6.669, 8.345, 16.735], [4.252, 3.065, 19.231], [7.677, 9.785, 21.474], [5.927, 0.398, 21.765], [9.428, 9.456, 23.286], [5.928, 4.21, 23.289], [7.608, 5.586, 18.345], [4.175, 7.059, 21.275], [6.365, 6.277, 16.891], [5.992, 5.797, 19.624], [9.324, 6.759, 14.426], [5.732, 10.097, 16.939], [4.177, 4.532, 21.475], [4.177, 8.31, 22.862], [8.368, 1.214, 17.266], [3.098, 8.129, 14.49], [7.678, 3.062, 22.863], [7.986, 2.039, 19.074], [5.054, 1.26, 15.922], [4.177, 9.783, 21.476], [4.068, 4.645, 18.023], [8.245, 2.778, 15.683], [4.124, 6.463, 18.999], [9.429, 0.398, 21.763], [0.681, 9.784, 21.476], [2.428, 5.647, 21.762], [7.677, 4.534, 21.473], [6.011, 10.621, 19.665], [9.458, 5.768, 19.545], [9.433, 0.481, 19.651], [7.777, 7.893, 18.434], [0.281, 8.963, 17.597], [9.428, 1.766, 23.235], [0.676, 7.059, 21.278], [3.12, 9.908, 16.85], [8.03, 9.772, 13.162], [0.861, 4.496, 17.324], [4.286, 1.667, 17.844], [2.699, 10.131, 14.207], [4.806, 3.322, 15.378], [5.852, 7.785, 14.59], [7.814, 7.904, 13.619], [10.353, 0.507, 13.354], [0.794, 2.973, 15.925], [6.206, 2.98, 19.387], [9.721, 7.584, 18.492], [1.021, 6.628, 15.616], [7.785, 3.781, 17.44], [2.318, 3.986, 15.222], [5.985, 4.957, 15.536], [0.51, 7.749, 13.702], [6.806, 8.708, 19.855], [6.814, 1.499, 15.097], [8.813, 5.023, 13.508], [9.143, 4.228, 11.417], [6.401, 0.236, 13.608], [2.326, 5.736, 19.699], [8.078, 0.15, 11.432], [2.47, 5.316, 16.676]]}, "run_times": ["melt and quench of 2 cells with the learned potential PET-MAD, 64 runs (168 atoms): 2,048 to 5,435 s each on 4 vCPUs (AMD EPYC, Intel Xeon).", "r²SCAN relaxation, 128 runs (168 atoms): 111 to 1,016 s each on 16 vCPUs (AMD EPYC, Intel Xeon).", "HSE06 single point, 4 runs (168 atoms): 385 to 671 s each on 16 vCPUs (AMD EPYC, Intel Xeon)."]}